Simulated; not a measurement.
{"formula": "Cd3O2S", "space_group": "Cc", "property": "surface energy and band edges", "of": {"face": "(1 0 1)", "terminations": ["Cd, with CdO2S at 0.20 Å beneath it as cut", "Cd, with CdO2S at 0.18 Å beneath it as cut"]}, "method": {"name": "r²SCAN on a slab, with HSE06 for the band edges that are marked so", "program": "dft", "known_error": "In our tests on ten faces, ionisation energies were on average 0.4 eV off in HSE06 and 0.8 in r²SCAN, and up to 1.1 and 1.7 too low (MgO), and seven faces' affinities 0.3 and 0.4 eV off on average, and up to 0.9 and 1.2; the surface energy is untested."}, "notes": ["The cut breaks 6.7 Cd–O (2.19 to 2.23 Å) and 3.3 Cd–S (2.51 to 2.53 Å) bonds per nm², for the two new faces together.", "The slab's two sides differ, so its energy and stress are their means, and any pair of numbers is in the order of the terminations.", "The slab is bare and stoichiometric. A learned potential (PET-OMat) chose its cut and starting positions, from which r²SCAN relaxed it, with its middle held. A reconstruction may have been missed.", "The remaining notes are on the crystal's structure and ground state.", "The gap of an oxide of Zn, Cd, In or tetravalent Sn in r²SCAN is often half the real one."], "values": {"mean_surface_energy_J_per_m2": 0.66, "ionisation_energy_eV": [6.07, 5.83], "electron_affinity_eV": [5.65, 5.41], "ionisation_energy_hse06_eV": [6.54, 6.28], "electron_affinity_hse06_eV": [5.4, 5.14], "mean_tensile_surface_stress_averaged_over_directions_N_per_m": -0.2, "outer_atoms_move_out_from_slab_middle_A": [{"Cd": -0.42}, {"Cd": -0.25}]}, "structure": {"cell": {"a": 6.493, "b": 11.371, "c": 6.449, "beta": 108.76}, "sites": [["Cd", "4a", 0, 0.0804, 0], ["Cd", "4a", 0.0561, 0.2263, 0.5059], ["Cd", "4a", 0.0568, 0.3956, 0.0427], ["O", "4a", 0.4116, 0.2587, 0.6427], ["O", "4a", 0.4101, 0.4185, 0.1387], ["S", "4a", 0.4112, 0.0903, 0.1324]], "relaxed_in": "r²SCAN", "starting_structure": "a calculated one from the Alexandria database", "slab": {"atoms": 108, "thickness_A": 17.0, "surface_cell": {"a": 10.52, "b": 11.37, "gamma": 90.0}}}, "ground_state": {"method": "r²SCAN", "program": "dft", "energy_above_hull_meV_per_atom": 88, "magnetic_order": "none"}, "run_times": {"this_property": ["The learned potential PET-OMat, first guess at the structure, which DFT may not use (12 atoms): 10 s on 4 vCPUs (AMD EPYC).", "The learned potential PET-OMat, screening and relaxations of candidate slabs, 4 runs (at most 128 atoms): from 78 s (1 face) to 8.4 min (14 faces) on 16 vCPUs (AMD EPYC), summing to 13 min.", "r²SCAN relaxation in a fixed cell, 6 runs (cell with vacuum): from 20 s (24 atoms, 16 k-points, 4 steps) to 2.7 min (108 atoms, 8 k-points, 4 steps) on 16 vCPUs (AMD EPYC), summing to 8.7 min.", "r²SCAN single point, 18 runs: from 17 s (12 atoms, 180 k-points) to 3.9 min (72 atoms, 42 k-points, cell with vacuum) on 16 vCPUs, summing to 25 min.", "r²SCAN single point, 4 runs: from 20 s (12 atoms, 162 k-points) to 31 s (12 atoms, 175 k-points) on 4 vCPUs (AMD EPYC), summing to 1.7 min.", "r²SCAN single point with band energies, 3 runs (cell with vacuum): from 62 s (36 atoms, 25 k-points, bands at 20 k-points) to 4.3 min (108 atoms, 10 k-points, bands at 11 k-points) on 16 vCPUs (AMD EPYC), summing to 9.2 min.", "r²SCAN single point with band energies, 2 runs (12 atoms, bands at 1 k-point): 14 s (80 k-points) and 17 s (100 k-points) on 4 vCPUs (AMD EPYC).", "HSE06 single point (12 atoms, 80 k-points): 22 s on 16 vCPUs (AMD EPYC).", "HSE06 single point, 3 runs (cell with vacuum): from 51 s (24 atoms, 9 k-points) to 4.0 min (72 atoms, 3 k-points) on 16 vCPUs (AMD EPYC), summing to 8.8 min.", "Together these used 17 vCPU-hours.", "These runs were for 5 cuts of its faces together."]}}